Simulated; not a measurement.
{"formula": "Ba6SrMg5", "space_group": "Immm", "property": "Bader charges", "method": {"name": "r²SCAN, with Bader's analysis of the density", "program": "our DFT code", "known_error": "In our tests on over 100 crystals, our DFT code's and VASP's mean charges of an element differed by 0.01 e in the median, and by about 0.3 e at most, in perchlorates, where our DFT code's match a calculation with all the electrons."}, "notes": ["Sites are numbered by element in the order of the structure's list, and are given only where an element's atoms differ by 0.05 e or more.", "A Bader charge is not an oxidation state: in a salt it's usually smaller, and in an alloy it also counts how the atoms share the space.", "Our own script averages the atoms' charges, and gives any maximum of the density on a bond between two like atoms of a non-metal or metalloid to those atoms.", "Electrons between the atoms, as in an electride, count as an atom's unless the density has a maximum there."], "structure": {"cell": {"a": 6.292, "b": 9.039, "c": 18.784}, "sites": [["Ba", "4g", 0, 0.276, 0], ["Ba", "8l", 0, 0.2367, 0.3252], ["Sr", "2b", 0, 0.5, 0.5], ["Mg", "2c", 0.5, 0.5, 0], ["Mg", "4i", 0, 0, 0.1527], ["Mg", "4j", 0.5, 0, 0.3329]], "relaxed_in": "r²SCAN", "starting_structure": "a calculated one from the Alexandria database"}, "values": {"mean_charges_e": {"Ba": 0.85, "Sr": 0.69, "Mg": -1.16}, "charges_of_unlike_sites_e": {"Ba1": 0.8, "Ba2": 0.88, "Mg1": -1.27, "Mg2": -1.27, "Mg3": -1.0}, "mean_basin_volumes_Å3": {"Ba": 38.3, "Sr": 36.3, "Mg": 53.6}}, "ground_state": {"method": "r²SCAN", "program": "our DFT code", "energy_above_hull_meV_per_atom": 50, "magnetic_order": "none"}, "run_times": {"this_property": ["Our DFT code, r²SCAN single point with Bader charges (12 atoms, 200 k-points): 17 s on 16 vCPUs (AMD EPYC)."]}}